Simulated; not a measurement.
{"formula": "Cd3PI2Cl", "space_group": "Pm", "property": "effective masses", "method": {"name": "r²SCAN+rVV10 without spin–orbit coupling or phonons, as the bare bands' conductivity masses, averaged over each edge's carriers at 300 K", "program": "The DFT code and BoltzTraP2 26.3.1", "known_error": "In our tests against HSE06 with spin–orbit coupling, r²SCAN's mean masses were 8% off for the electrons of 12 semiconductors and 13% off for the holes of nine, which were mostly too light."}, "notes": ["A carrier's mass is the harmonic mean over directions.", "The distance to the next band is the least at one k-point, among the states within 0.1 eV of the edge.", "Spin–orbit coupling on its heavy atoms can change the masses markedly.", "The remaining notes are on the crystal's structure and ground state.", "The gap in r²SCAN+rVV10 is typically 20 to 30% too narrow, by our tests."], "structure": {"cell": {"a": 7.01, "b": 4.387, "c": 7.591, "beta": 91.53}, "sites": [["Cd", "1a", 0, 0, 0], ["Cd", "1a", 0.4551, 0, 0.7277], ["Cd", "1b", -0.0053, 0.5, 0.58], ["P", "1a", 0.1031, 0, 0.6922], ["I", "1a", 0.6107, 0, 0.0746], ["I", "1b", 0.1423, 0.5, 0.2165], ["Cl", "1b", 0.6102, 0.5, 0.5875]], "relaxed_in": "r²SCAN+rVV10", "starting_structure": "a calculated one, made by putting other elements into a structure from the Materials Project or the Crystallography Open Database and relaxing it with the learned potential PET-OMat"}, "values": {"electron_mass_mₑ": 0.25, "electron_masses_by_direction_mₑ": {"at 7° from the normal to the bc plane": 0.23, "along b": 0.24, "at 7° from c": 0.29}, "electron_density_of_states_mass_mₑ": 0.24, "effective_density_of_conduction_states_at_300_K_per_cm3": 2.9e+18, "conduction_bottom_at": "Γ", "distance_to_the_next_conduction_band_eV": 0.89, "hole_mass_mₑ": 0.52, "hole_masses_by_direction_mₑ": {"along b": 0.2, "along c": 2.1, "normal to the bc plane": 5.4}, "hole_density_of_states_mass_mₑ": 1.2, "effective_density_of_valence_states_at_300_K_per_cm3": 3.2e+19, "valence_top_at": "Γ", "distance_to_the_next_valence_band_eV": 0.06}, "ground_state": {"method": "r²SCAN+rVV10", "program": "dft", "energy_above_hull_meV_per_atom": 44, "magnetic_order": "none"}, "run_times": {"this_property": ["r²SCAN+rVV10 single point with band energies (7 atoms, 48 k-points, bands at 70 k-points): 44 s on 4 vCPUs (Intel Xeon).", "r²SCAN+rVV10 single point with band energies, 5 runs (7 atoms, 48 k-points): from 11 s (bands at 176 k-points) to 24 s (bands at 320 k-points) on 16 vCPUs (Intel Xeon), summing to 84 s.", "BoltzTraP2, band interpolation and Boltzmann transport (7 atoms, 3 bands, 642 irreducible k-points): 26 s on 4 vCPUs (AMD EPYC).", "Together these used 27 vCPU-minutes."]}}